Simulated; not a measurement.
{"formula": "Cs2NaZrCl6", "space_group": "Fm-3m", "property": "relaxed structure and formation energy", "method": {"name": "r²SCAN+rVV10", "program": "dft"}, "notes": ["A learned potential took the relaxation's first steps, and DFT finished it. No distortion of lower symmetry was looked for, except any that an order of spins or orbitals brings, so the crystal may be unstable against one.", "The hull is built from a list of measured and predicted phases of these elements, in the same method. Most of those were relaxed by a learned potential and then loosely by DFT, which in a few left the potential's cell as it was.", "In our tests the cohesive energies of 22 transition metals missed by 0.4 eV per atom on average, and a compound carries its elements' errors in proportion.", "Our list of phases has no other structure of this formula, so none was compared.", "Without a U, the gap in r²SCAN+rVV10 of a compound with moments on an open d shell can be several times too narrow.", "r²SCAN+rVV10 can choose the wrong magnetic order, or give one to a crystal that really has none."], "caution": "Some of these results are doubtful; see the notes after them.", "values": {"formation_energy_eV_per_atom": -2.272, "energy_above_hull_meV_per_atom": 16, "cohesive_energy_eV_per_atom": 3.93, "band_gap_eV": 0.42, "gap_is_direct": false, "least_direct_gap_eV": 0.61, "density_g_per_cm3": 3.4, "volume_Å3_per_atom": 28.92, "magnetic_order": "ferromagnetic", "kind_of_order_is_decided_in_this_method": false, "net_moment_μB_per_formula_unit": 1.0, "dimensions_of_bonding": 3, "is_polar": false, "nearest_neighbours_Å": {"Zr–Cl": 2.54, "Na–Cl": 2.71, "Cs–Cl": 3.71}, "neighbours": {"Cs": "12 Cl at 3.71 Å [CsCl₁₂ cuboctahedron]", "Na": "6 Cl at 2.71 Å [NaCl₆ octahedron]", "Zr": "6 Cl at 2.54 Å [ZrCl₆ octahedron]", "Cl": "1 Zr at 2.54 Å, 1 Na at 2.71 Å and 4 Cs at 3.71 Å"}, "lowest_mixture_of_other_formulas": [{"formula": "Cs2ZrCl6", "space_group": "Fm-3m", "share_of_atoms": 0.6, "formation_energy_eV_per_atom": -2.402, "structure_is_from": "the Materials Project"}, {"formula": "NaCl", "space_group": "Fm-3m", "share_of_atoms": 0.2, "formation_energy_eV_per_atom": -2.147, "structure_is_from": "the Materials Project"}, {"formula": "CsCl", "space_group": "Pm-3m", "share_of_atoms": 0.133, "formation_energy_eV_per_atom": -2.341, "structure_is_from": "the Materials Project"}, {"formula": "ZrCl", "space_group": "R-3m", "share_of_atoms": 0.067, "formation_energy_eV_per_atom": -1.587, "structure_is_from": "the Materials Project"}], "energy_above_that_mixture_meV_per_atom": 16}, "structure": {"cell": {"a": 10.497}, "sites": [["Cs", "8c", 0.25, 0.25, 0.25], ["Na", "4a", 0, 0, 0], ["Zr", "4b", 0.5, 0.5, 0.5], ["Cl", "24e", 0.2577, 0, 0]], "relaxed_in": "r²SCAN+rVV10", "before_relaxation": {"source": "a calculated one from the Alexandria database", "space_group": "Fm-3m", "cell": {"a": 10.749}, "sites": [["Cs", "8c", 0.25, 0.25, 0.25], ["Na", "4a", 0, 0, 0], ["Zr", "4b", 0.5, 0.5, 0.5], ["Cl", "24e", 0.2611, 0, 0]]}}, "notes_on_the_results": {"notes": ["Through its 6 Cl, Na shares corners with 6 Zr. Through its 6 Cl, Zr shares corners with 6 Na. That count leaves out Cs.", "The formation energy is relative to bcc Cs, bcc Na, ω-Zr (lower in r²SCAN+rVV10 than its usual form) and Cl₂ molecules.", "The magnetic order is undecided, since the lowest states are too close to rank with confidence.", "A distortion to a lower symmetry strains the crystal by up to 1.7% and shifts atoms by up to 0.04 Å, which is averaged out in the structure that is given.", "The band gap is indirect, from a point near k = (0.94, 0.49, 0.05) to Γ. Both edges of the gap belong to the majority spin. The least direct gap within one spin lies at a point near k = (0.63, 0.24, 0.24). Here k is in the reciprocal axes of the conventional cell."], "on_the_method": {"known_error": "On compounds with a large volume per atom in our tests, it missed measured formation enthalpies by 0.06 eV per atom and volumes by 1.7% on average. Its competing phases and elements may have used any of our builds. Put on one zero, their energies agreed within 0.13 meV per atom in nine of ten, but about one magnetic run in fifty ended in another state."}}, "run_times": {"relaxation_and_ground_state": ["The learned potential PET-MAD, first guess at the structure, which DFT may not use (10 atoms): 13 s on 4 vCPUs (AMD EPYC).", "r²SCAN+rVV10 single point, 3 runs (10 atoms, spin-polarised): from 22 s (4×4×4 k-mesh, light settings) to 38 s (3×3×3 k-mesh) on 4 vCPUs (Intel Xeon), summing to 82 s.", "r²SCAN+rVV10 single point, 2 runs (spin-polarised): 15 s (20 atoms, 32 k-points, light settings) and 21 s (10 atoms, 7×7×7 k-mesh) on 16 vCPUs (Intel Xeon).", "r²SCAN+rVV10 relaxation (10 atoms, 5×5×5 k-mesh, spin-polarised, 5 steps): 48 s on 16 vCPUs (Intel Xeon).", "r²SCAN+rVV10 single point, 9 runs: from 7 s (10 atoms, 4×4×4 k-mesh, light settings) to 25 s (10 atoms, 5×5×5 k-mesh, spin-polarised) on 4 vCPUs (Intel Xeon), summing to 2.3 min.", "r²SCAN+rVV10 single point, 4 runs (20 atoms, spin-polarised): from 12 s (32 k-points, light settings) to 43 s (64 k-points) on 16 vCPUs (Intel Xeon), summing to 1.7 min.", "r²SCAN+rVV10 relaxation, 2 runs (spin-polarised): 15 s (20 atoms, 36 k-points, 4 steps) and 21 s (10 atoms, 4×4×4 k-mesh, 6 steps) on 16 vCPUs (Intel Xeon).", "r²SCAN+rVV10 single point with band energies, 3 runs (10 atoms, 5×5×5 k-mesh, spin-polarised): from 12 s (bands at 12 k-points) to 23 s (bands at 34 k-points) on 16 vCPUs (Intel Xeon), summing to 48 s.", "Together these used 87 vCPU-minutes."]}}